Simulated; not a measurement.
{"material": "amorphous Ba₀.₆Sc₀.₄O₁.₂ on GaN", "family": "amorphous insulators on GaN and silicon carbide", "design": {"channel": "GaN", "host": "Ba", "guest": "Sc", "share": 0.4, "nitrogen": 0}, "what": "one cell of amorphous Ba₀.₆Sc₀.₄O₁.₂", "formula": "Ba27Sc18O54", "method": "Quenched from the melt with the learned potential PET-MAD, which also gave the vibrations, and relaxed with its cell in r²SCAN (our DFT code). The gap with vibrations is from one snapshot, so its difference from the gap at rest is noisy. A gap is at Γ. It passes over one filled level for every 20 anions, and up to as many empty ones that are spread over fewer than ten atoms. Our DFT code is version 0.2.0, and VASP is version 6.6.1, in our patched build r10. PET-MAD gives forces in two ways, as the gradient of its energy and by a quicker direct prediction, which needn't agree with it. This cell was quenched with the gradient, and the glasses in the method's own check against measurements with the direct forces. The optical permittivity is from r²SCAN in VASP.", "check_against_measurements": {"summary": "Barriers for holes were compared with 18 photoemission values from three groups, mostly of simple oxides on GaN. A change of insulator within one group's values was 0.63 eV off, against 1.03 eV for predicting no change, but among the metal oxides alone it was hardly better than predicting no change. Barriers for electrons failed the same check (1.6 eV off, no better than no change), and oxynitrides, the interface's own dipole and the other properties are unchecked.", "properties": {"barrier for holes": {"bar": "missed, with an error in a change of 0.63 eV, where 0.5 was allowed and predicting no change gives 1.03", "least_change_taken_as_resolved": "0.65 eV"}}, "failed": {"barrier for electrons": "an error in a change of 1.63 eV, against a bar of 0.50 and 1.60 for predicting no change"}}, "known_limit": "Against 12 measured cases on GaN and SiC, ten of this method's conduction edges were within about 0.8 eV, as often high as low. MgO's was about 3 eV too low, and that of an oxide of Al and Ti 1.5 eV too high. So a change in the barrier for electrons between insulators was no better than predicting none.", "caveats": ["By our own rule, a cell is partly crystallised if its cations' strongest Bragg peak is over half a perfect crystal's. Glassy ones have 0.15 to 0.4 of it, and some lie between.", "The hybrid's gaps of these glasses can miss those of real films by about 2 eV either way. Silica's is 9.9 eV against a measured 8.9 (Afanas'ev and Stesmans, 2000), and MgO's barriers on GaN are 2.3 eV for holes and 0.1 for electrons, against a measured 1.2 and 2.8 (Supardan and colleagues, 2019)."], "quench_ps": 13.8, "partly_crystallised": false, "density_g_cm3": 4.656, "optical_permittivity_zz": 3.557, "gap_ev": {"r2scan": 3.053, "hse06": 3.979, "dielectric_dependent_pbe0": 4.969, "dielectric_dependent_pbe0_with_vibrations": 4.632}, "cations": {"Ba": {"anions_around": 5.556, "median_bond_angstrom": 2.708}, "Sc": {"anions_around": 4.833, "median_bond_angstrom": 2.059}}, "largest_force_left_ev_angstrom": 0.247, "structure_from_learned_potential": {"lattice_angstrom": [[12.543, 0.0, 0.0], [0.0, 12.543, 0.0], [0.0, 0.0, 12.543]], "sites_fractional": [["Ba", 0.9594, 0.1073, 0.5255], ["Ba", 0.0219, 0.3885, 0.6385], ["Ba", 0.5943, 0.8607, 0.0309], ["Sc", 0.2247, 0.8811, 0.6142], ["Ba", 0.1127, 0.5597, 0.8666], ["O", 0.6748, 0.7737, 0.2024], ["O", 0.6885, 0.8309, 0.4338], ["Ba", 0.0999, 0.8425, 0.3511], ["O", 0.9479, 0.7454, 0.2274], ["O", 0.5946, 0.1623, 0.7704], ["O", 0.5184, 0.0291, 0.5021], ["O", 0.1313, 0.9719, 0.1743], ["O", 0.086, 0.8196, 0.5534], ["Ba", 0.3298, 0.9006, 0.1621], ["O", 0.7119, 0.525, 0.5089], ["O", 0.1128, 0.0435, 0.9448], ["O", 0.7046, 0.6503, 0.7015], ["O", 0.876, 0.0182, 0.127], ["Sc", 0.2939, 0.3879, 0.8569], ["O", 0.4981, 0.929, 0.3014], ["Sc", 0.8056, 0.3392, 0.8516], ["O", 0.999, 0.6358, 0.0207], ["Ba", 0.5582, 0.5019, 0.9036], ["O", 0.2618, 0.6242, 0.4866], ["Ba", 0.4611, 0.9995, 0.7235], ["O", 0.4757, 0.6926, 0.4276], ["Ba", 0.8498, 0.6014, 0.8386], ["Ba", 0.7621, 0.0581, 0.7895], ["O", 0.6899, 0.422, 0.7594], ["O", 0.3263, 0.5283, 0.9214], ["Sc", 0.6554, 0.9525, 0.5335], ["O", 0.3629, 0.1199, 0.2302], ["O", 0.0679, 0.2148, 0.182], ["Sc", 0.6438, 0.7753, 0.7802], ["O", 0.2153, 0.4296, 0.728], ["Sc", 0.6741, 0.3752, 0.119], ["Ba", 0.3659, 0.5344, 0.1244], ["Sc", 0.2419, 0.1602, 0.6045], ["O", 0.8498, 0.2355, 0.7354], ["O", 0.1821, 0.3318, 0.9553], ["Ba", 0.8734, 0.4552, 0.3771], ["O", 0.1943, 0.6535, 0.2359], ["O", 0.7629, 0.0627, 0.5397], ["Sc", 0.2405, 0.9695, 0.8953], ["Ba", 0.2365, 0.1701, 0.07], ["Ba", 0.5377, 0.1255, 0.306], ["Ba", 0.1609, 0.4702, 0.3645], ["O", 0.2288, 0.2747, 0.4918], ["Ba", 0.9884, 0.3665, 0.0653], ["O", 0.2456, 0.727, 0.6708], ["O", 0.2584, 0.0222, 0.5064], ["Ba", 0.342, 0.427, 0.5678], ["O", 0.5407, 0.3755, 0.5916], ["O", 0.4752, 0.5952, 0.6588], ["O", 0.2987, 0.8374, 0.3596], ["O", 0.7186, 0.4686, 0.236], ["O", 0.4405, 0.7126, 0.2111], ["Ba", 0.2036, 0.1486, 0.3426], ["Ba", 0.5154, 0.1782, 0.9783], ["Sc", 0.3927, 0.9391, 0.4446], ["O", 0.5101, 0.812, 0.8499], ["O", 0.6717, 0.041, 0.9801], ["O", 0.0255, 0.5646, 0.4886], ["O", 0.0096, 0.6272, 0.7085], ["O", 0.9891, 0.0254, 0.3457], ["Ba", 0.5596, 0.5077, 0.3638], ["Sc", 0.0097, 0.0699, 0.1989], ["Ba", 0.8191, 0.8931, 0.2883], ["Sc", 0.6227, 0.5174, 0.6408], ["O", 0.2507, 0.9718, 0.7375], ["O", 0.9452, 0.4131, 0.851], ["O", 0.3721, 0.2055, 0.6815], ["Sc", 0.1106, 0.6651, 0.5878], ["O", 0.0076, 0.4927, 0.221], ["O", 0.4499, 0.3391, 0.8536], ["O", 0.9095, 0.3011, 0.4898], ["O", 0.7267, 0.7544, 0.9154], ["O", 0.844, 0.2211, 0.9644], ["Ba", 0.0288, 0.8664, 0.0217], ["Ba", 0.3425, 0.7142, 0.8419], ["Ba", 0.7316, 0.2685, 0.5768], ["Sc", 0.387, 0.6935, 0.5685], ["O", 0.7468, 0.4416, 0.9909], ["O", 0.368, 0.0372, 0.9619], ["O", 0.3878, 0.8551, 0.5796], ["O", 0.6716, 0.2132, 0.1496], ["O", 0.5284, 0.4125, 0.0854], ["O", 0.0991, 0.1767, 0.6609], ["Ba", 0.0412, 0.2005, 0.8444], ["Ba", 0.8198, 0.6939, 0.5443], ["O", 0.3598, 0.5047, 0.3236], ["Ba", 0.7892, 0.6317, 0.1212], ["Sc", 0.0481, 0.6348, 0.1729], ["Sc", 0.7735, 0.1231, 0.0642], ["Sc", 0.3325, 0.6739, 0.3357], ["Sc", 0.5589, 0.7856, 0.3134], ["Sc", 0.5052, 0.2782, 0.7184], ["O", 0.2189, 0.8277, 0.9602], ["O", 0.6637, 0.9017, 0.6865]]}, "structure_after_r2scan": {"lattice_angstrom": [[12.134, -0.521, -1.016], [-0.521, 12.316, 0.156], [-1.016, 0.156, 12.95]], "sites_fractional": [["Ba", 0.9793, 0.1216, 0.5221], ["Ba", 0.9701, 0.4215, 0.6437], ["Ba", 0.6828, 0.8584, 0.0184], ["Sc", 0.2633, 0.8723, 0.6008], ["Ba", 0.1189, 0.5825, 0.8675], ["O", 0.6471, 0.7857, 0.202], ["O", 0.7092, 0.7961, 0.4333], ["Ba", 0.0995, 0.8476, 0.3399], ["O", 0.9171, 0.7551, 0.1946], ["O", 0.6541, 0.1965, 0.7605], ["O", 0.5523, 0.0519, 0.5144], ["O", 0.1226, 0.9808, 0.1663], ["O", 0.1078, 0.8065, 0.535], ["Ba", 0.319, 0.907, 0.1679], ["O", 0.7493, 0.5069, 0.5371], ["O", 0.0342, 0.0222, 0.8885], ["O", 0.7385, 0.647, 0.7177], ["O", 0.8426, 0.036, 0.1303], ["Sc", 0.3116, 0.4056, 0.9012], ["O", 0.5394, 0.9223, 0.3527], ["Sc", 0.7972, 0.3059, 0.8206], ["O", 0.0108, 0.6179, 0.0196], ["Ba", 0.5378, 0.5591, 0.8596], ["O", 0.2651, 0.6067, 0.4871], ["Ba", 0.5209, 0.005, 0.7055], ["O", 0.4763, 0.674, 0.4285], ["Ba", 0.8244, 0.5759, 0.9021], ["Ba", 0.8261, 0.0396, 0.8199], ["O", 0.6788, 0.4217, 0.7788], ["O", 0.3437, 0.5648, 0.9197], ["Sc", 0.6642, 0.9334, 0.5003], ["O", 0.3829, 0.0816, 0.2997], ["O", 0.084, 0.226, 0.188], ["Sc", 0.698, 0.7884, 0.7625], ["O", 0.1923, 0.4027, 0.7729], ["Sc", 0.5937, 0.3767, 0.1073], ["Ba", 0.3515, 0.5332, 0.1255], ["Sc", 0.2627, 0.1204, 0.6377], ["O", 0.875, 0.2302, 0.7212], ["O", 0.1929, 0.3716, 0.998], ["Ba", 0.835, 0.4389, 0.3781], ["O", 0.1565, 0.658, 0.2559], ["O", 0.7667, 0.042, 0.4463], ["Sc", 0.1839, 0.9966, 0.8479], ["Ba", 0.2658, 0.2066, 0.1067], ["Ba", 0.5883, 0.12, 0.3046], ["Ba", 0.1284, 0.461, 0.3606], ["O", 0.2027, 0.2413, 0.5378], ["Ba", 0.995, 0.375, 0.0632], ["O", 0.2865, 0.7155, 0.6652], ["O", 0.2789, 0.0175, 0.5135], ["Ba", 0.3093, 0.4105, 0.6308], ["O", 0.55, 0.3637, 0.5852], ["O", 0.4994, 0.5757, 0.6462], ["O", 0.3043, 0.8406, 0.3544], ["O", 0.6133, 0.4393, 0.2483], ["O", 0.4081, 0.7159, 0.2186], ["Ba", 0.2195, 0.1613, 0.3684], ["Ba", 0.4726, 0.1724, 0.9244], ["Sc", 0.4082, 0.9634, 0.4334], ["O", 0.5697, 0.7869, 0.8386], ["O", 0.6444, 0.0444, 0.955], ["O", 0.0169, 0.5508, 0.4805], ["O", 0.0411, 0.6229, 0.6864], ["O", 0.0151, 0.0438, 0.3413], ["Ba", 0.5115, 0.473, 0.4077], ["Sc", 0.0091, 0.0777, 0.1914], ["Ba", 0.817, 0.908, 0.3002], ["Sc", 0.6502, 0.5117, 0.6443], ["O", 0.2971, 0.9544, 0.7335], ["O", 0.9279, 0.4232, 0.8513], ["O", 0.4105, 0.1825, 0.7053], ["Sc", 0.1342, 0.6531, 0.5727], ["O", 0.944, 0.4951, 0.216], ["O", 0.4375, 0.3717, 0.8173], ["O", 0.8876, 0.2906, 0.4844], ["O", 0.8125, 0.8212, 0.8851], ["O", 0.8406, 0.2286, 0.959], ["Ba", 0.0167, 0.8562, 0.0036], ["Ba", 0.353, 0.7758, 0.8492], ["Ba", 0.7093, 0.2179, 0.5642], ["Sc", 0.4084, 0.6858, 0.5664], ["O", 0.6663, 0.5013, 0.0319], ["O", 0.2868, 0.0943, 0.9527], ["O", 0.4223, 0.8546, 0.5655], ["O", 0.6431, 0.2234, 0.117], ["O", 0.4332, 0.3505, 0.0433], ["O", 0.1364, 0.1036, 0.7154], ["Ba", 0.0736, 0.2328, 0.8432], ["Ba", 0.8627, 0.6978, 0.5702], ["O", 0.321, 0.4929, 0.3079], ["Ba", 0.737, 0.615, 0.1896], ["Sc", 0.0095, 0.6359, 0.1695], ["Sc", 0.747, 0.1414, 0.0482], ["Sc", 0.3174, 0.6699, 0.3356], ["Sc", 0.5578, 0.7714, 0.3219], ["Sc", 0.5385, 0.3014, 0.7246], ["O", 0.1938, 0.8472, 0.9216], ["O", 0.7106, 0.9129, 0.6613]]}, "run_times": ["r²SCAN and HSE06 on the channel's crystal in our DFT code (4 atoms): 11 s on 16 vCPUs (Intel Xeon).", "melt and quench of the insulator on the channel with PET-MAD, 10 runs (276 atoms): 1,122 to 2,822 s each on 16 vCPUs (AMD EPYC).", "r²SCAN relaxation of the stack in our DFT code, 10 runs (366 atoms): 577 to 1,699 s each on 16 vCPUs (AMD EPYC, Intel Xeon).", "melt, quench and vibrations of the glass with PET-MAD, on its energy's gradient, 6 runs (99 atoms): 2,239 to 3,742 s each on 4 vCPUs (AMD EPYC, Intel Xeon).", "r²SCAN relaxation of the glass in our DFT code, 6 runs (99 atoms): 154 to 739 s each on 16 vCPUs (AMD EPYC).", "levels of the glass in our DFT code, once with HSE06 and twice with dielectric-dependent PBE0, 6 runs (99 atoms): 382 to 682 s each on 16 vCPUs (AMD EPYC, Intel Xeon)."]}